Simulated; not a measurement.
{"material": "amorphous SiO₂/largely crystalline HfO₂ with an oxide layer of 75% Sn and 25% Y", "family": "dipole layers between amorphous silica and largely crystalline hafnia", "design": {"dopant": "Sn", "codopant": "Y", "share": 25}, "added_cations_1e14_per_cm2": {"Sn": 5.44, "Y": 1.81}, "method": "Learned potentials made this structure. NEP89 quenched the two films, and PET-MAD relaxed them, and then, with every mass set to 25 u, melted the middle of the stack at 5000 K, held it at 3200 K for 4.5 ps, cooled it to 1400 K in 9 ps and then to 100 K, and relaxed it. r²SCAN at 500 eV (PAW, Γ point, dipole correction) then relaxed it for up to 12 steps, towards 0.12 eV/Å. Atoms tagged 0 stayed where the potentials put them, and those tagged 2 moved as one body. The undoped stacks' and crystalline oxides' values were calculated beforehand in the DFT code, with the same PAW files. A threshold shift is the vacuum step of a blank, which is the same stack with a layer of HfO₂, less this stack's.", "check_against_measurements": "This method missed its check: for six elements, differences between mean shifts were 0.32 V off, where 0.25 was allowed and predicting no change gives 0.44. That supports a large change's direction, and not its size. The other quantities are unchecked. No measured shift was compared for Sn. Measured with Y alone, in other stacks: −0.14 V for 0.1 nm of its oxide, and −0.22 V for 0.7 nm (Zheng et al., IEEE Transactions on Electron Devices, 2022).", "limits": "There is no silicon channel, gate metal or fixed charge, and the layer was put at the interface by hand. The potentials have no explicit long-range electrostatics. PET-MAD's energies favour large dipoles more than r²SCAN's do, so it probably exaggerates differences between layers. The slab's free faces can set its gap. The melt's height is fixed by an assumed volume for each oxide, which the added thickness mostly repeats.", "note": "This is one small glass. Its step scatters from glass to glass by 0.6 to 1.2 V, depending on the layer, so only the mean of many is a prediction. A state's shares are as the DFT code divides it among the atoms, and another division would give other shares.", "zero_of_the_shifts": "The blank only adds HfO₂ to HfO₂, which should shift nothing, yet its vacuum step lies 0.26 ± 0.05 V from that of the stack with no layer, for an unknown cause. So the zero of these shifts is unsure by about that much, and those from the blank were mostly more negative than the measured ones. This layer's mean shift is negative from the blank and positive from the stack with no layer, so the calculation doesn't show which way it moves a threshold.", "threshold_shift_of_all_cells_V": {"mean": -0.056, "standard_error": 0.067, "cells": 123, "mean_from_the_stack_with_no_layer": 0.187}, "r2SCAN": {"vacuum_step_hafnia_less_silica_eV": -0.514, "slab_gap_eV": 0.801, "highest_filled_state_shares": {"O": 0.96, "Si": 0.0, "Hf": 0.03, "Y": 0.0, "Sn": 0.0}, "lowest_empty_state_shares": {"O": 0.54, "Si": 0.02, "Hf": 0.02, "Y": 0.0, "Sn": 0.42}, "threshold_shift_V": -0.492, "largest_force_left_eV_per_angstrom": 1.09, "dopants": {"Sn": {"effective_coordination_number": 4.83, "oxygen_bond_angstrom": 2.025, "share_of_its_oxygens_on_Si": 0.21, "share_of_its_oxygens_on_Hf": 0.75}, "Y": {"effective_coordination_number": 5.07, "oxygen_bond_angstrom": 2.246, "share_of_its_oxygens_on_Si": 0.45, "share_of_its_oxygens_on_Hf": 0.45}}, "Si_O_Si_bridges": 43, "oxygens_on_one_Si": 10, "O_O_bonds": 0}, "structure_from_the_learned_potentials": {"cell_angstrom": [10.5, 10.5, 29.0], "elements": "O Si O Si O O O O O O Si O Si O O O O Si O Si O O O Si O O Si O O O O Si Si Si O O Si O Si O O O O O O O Si Si Si O Si O Si Si O Si O O O O Si O Si Si O O O O O O Si O O Hf O O Hf Hf Hf Hf O Hf O O Hf O Hf Hf Hf Hf O Hf O O O Hf O O Hf Hf O O O O O O O O O O O Hf Hf O O O O O Hf O Hf Hf O Hf Hf O O O Hf O O O O O O O Hf O O O O O O O O O O O O O O Y Sn O Sn O Sn O O Y Sn O O O Sn Sn O", "tags": "01110011101001001010010001100110000011100011000111010000011110111111101121121222211212222111122112211222212212121121222121121112222112111112121111111111111111111111111", "positions_angstrom": [[3.092, 1.121, 7.454], [10.114, 8.615, 11.506], [5.408, 6.194, 9.438], [4.83, 9.259, 11.883], [2.183, 6.984, 5.663], [3.866, 6.94, 7.704], [1.575, 2.304, 9.357], [9.889, 8.046, 9.978], [9.62, 6.524, 15.271], [9.058, 6.115, 8.372], [2.283, 10.066, 11.047], [5.565, 9.463, 7.296], [1.804, 0.98, 8.42], [1.176, 9.025, 11.658], [3.583, 2.873, 5.64], [0.832, 9.074, 6.302], [9.72, 9.853, 18.144], [8.568, 6.41, 6.862], [1.795, 10.296, 9.493], [7.041, 9.083, 7.858], [3.903, 4.361, 7.937], [9.674, 7.735, 12.811], [1.005, 6.893, 7.975], [4.42, 4.039, 6.423], [9.868, 6.897, 5.973], [5.522, 7.803, 11.552], [6.532, 0.838, 13.141], [9.535, 0.22, 5.294], [8.294, 2.97, 7.923], [10.442, 1.663, 11.525], [3.732, 9.38, 10.713], [8.001, 0.454, 5.826], [0.483, 0.132, 6.028], [3.167, 1.306, 5.849], [6.786, 10.088, 5.088], [8.024, 4.979, 6.239], [1.848, 5.39, 11.186], [7.535, 6.398, 10.858], [7.071, 4.934, 11.424], [7.524, 7.674, 7.104], [7.779, 2.079, 5.648], [0.487, 0.898, 7.475], [6.845, 8.597, 9.4], [9.822, 3.557, 9.914], [7.997, 10.326, 7.356], [5.934, 3.531, 6.63], [3.774, 6.914, 6.059], [8.343, 3.02, 9.533], [0.617, 2.813, 10.566], [2.56, 0.756, 12.084], [7.532, 3.424, 6.572], [1.491, 3.821, 11.478], [3.947, 5.738, 8.81], [5.308, 9.598, 5.699], [4.627, 8.132, 5.348], [0.841, 7.464, 6.451], [4.285, 0.281, 5.282], [8.204, 1.524, 10.165], [4.152, 9.036, 13.308], [9.133, 9.893, 11.477], [8.962, 0.974, 11.494], [4.343, 5.45, 5.595], [10.369, 6.715, 9.186], [6.328, 7.275, 10.223], [7.148, 3.936, 10.126], [2.176, 10.312, 15.455], [0.506, 5.906, 10.42], [2.961, 5.568, 10.019], [5.961, 10.419, 11.916], [1.712, 0.873, 5.217], [9.133, 7.81, 14.375], [5.558, 2.152, 13.182], [3.8, 3.063, 21.905], [3.148, 6.637, 19.696], [1.307, 6.468, 18.774], [9.0, 8.309, 23.859], [0.674, 10.183, 19.707], [10.297, 3.058, 23.488], [2.386, 8.311, 22.387], [5.049, 3.059, 23.489], [6.52, 10.059, 22.097], [8.592, 3.143, 19.858], [4.748, 1.385, 19.347], [9.049, 6.558, 21.902], [7.742, 10.117, 18.896], [9.0, 1.311, 23.859], [10.297, 6.558, 23.487], [10.298, 10.058, 23.488], [7.634, 1.309, 22.384], [0.223, 2.928, 17.963], [2.69, 8.514, 20.369], [3.461, 3.92, 16.163], [0.019, 1.553, 16.352], [9.049, 10.057, 21.902], [3.751, 8.312, 23.863], [6.319, 8.872, 15.576], [2.39, 1.159, 20.267], [3.75, 4.815, 23.863], [2.384, 4.812, 22.388], [6.28, 7.306, 18.763], [6.741, 6.068, 17.283], [0.941, 4.809, 23.91], [3.75, 1.312, 23.862], [9.0, 4.81, 23.86], [1.272, 6.561, 22.098], [7.43, 3.865, 15.353], [9.051, 3.059, 21.901], [6.194, 8.308, 23.907], [7.708, 1.267, 20.236], [6.522, 3.058, 22.099], [4.662, 4.84, 14.737], [5.048, 10.058, 23.488], [3.385, 2.938, 19.579], [9.534, 9.27, 15.011], [6.193, 1.308, 23.91], [4.555, 7.923, 15.541], [1.271, 3.059, 22.1], [1.272, 10.061, 22.099], [7.635, 4.809, 22.384], [7.174, 0.922, 17.557], [2.384, 1.31, 22.388], [9.78, 6.593, 19.818], [0.037, 8.376, 20.229], [7.634, 8.309, 22.384], [3.978, 9.96, 19.479], [5.025, 6.074, 19.58], [4.589, 2.167, 15.678], [3.8, 10.06, 21.904], [5.048, 6.558, 23.488], [6.521, 6.558, 22.097], [3.8, 6.562, 21.903], [9.388, 6.428, 17.865], [10.316, 4.265, 19.515], [0.942, 8.309, 23.911], [10.273, 1.572, 19.395], [4.636, 3.506, 17.939], [8.268, 5.038, 16.678], [5.867, 9.34, 19.58], [2.694, 4.703, 20.297], [0.942, 1.308, 23.912], [2.468, 5.63, 16.243], [6.193, 4.808, 23.91], [7.934, 7.859, 19.875], [3.989, 7.989, 18.276], [8.477, 3.435, 17.878], [2.389, 6.105, 12.5], [6.353, 0.083, 14.558], [10.463, 4.344, 16.42], [7.83, 4.886, 20.319], [4.551, 10.268, 17.25], [1.247, 8.169, 16.404], [4.185, 6.678, 13.464], [3.137, 8.909, 16.65], [8.057, 1.283, 12.815], [0.143, 2.985, 14.639], [5.595, 5.108, 12.208], [5.388, 1.646, 17.399], [7.477, 7.768, 14.42], [7.082, 8.765, 17.359], [3.337, 1.093, 14.093], [0.279, 10.043, 16.365], [2.24, 2.906, 14.87], [2.022, 10.001, 18.241], [2.196, 3.047, 17.927], [6.234, 3.928, 13.845], [0.681, 6.289, 16.826], [7.886, 4.278, 12.645]]}, "structure_after_r2SCAN": {"cell_angstrom": [10.5, 10.5, 29.0], "elements": "O Si O Si O O O O O O Si O Si O O O O Si O Si O O O Si O O Si O O O O Si Si Si O O Si O Si O O O O O O O Si Si Si O Si O Si Si O Si O O O O Si O Si Si O O O O O O Si O O Hf O O Hf Hf Hf Hf O Hf O O Hf O Hf Hf Hf Hf O Hf O O O Hf O O Hf Hf O O O O O O O O O O O Hf Hf O O O O O Hf O Hf Hf O Hf Hf O O O Hf O O O O O O O Hf O O O O O O O O O O O O O O Y Sn O Sn O Sn O O Y Sn O O O Sn Sn O", "tags": "01110011101001001010010001100110000011100011000111010000011110111111101121121222211212222111122112211222212212121121222121121112222112111112121111111111111111111111111", "positions_angstrom": [[3.092, 1.121, 7.454], [10.288, 8.561, 11.352], [5.484, 6.062, 9.327], [5.06, 9.214, 11.648], [2.183, 6.984, 5.663], [3.866, 6.94, 7.704], [1.594, 2.206, 9.486], [9.874, 8.167, 9.816], [9.389, 6.266, 14.8], [9.058, 6.115, 8.372], [2.372, 9.908, 10.868], [5.565, 9.463, 7.296], [1.804, 0.98, 8.42], [1.41, 8.689, 11.414], [3.583, 2.873, 5.64], [0.832, 9.074, 6.302], [9.712, 9.561, 17.572], [8.568, 6.41, 6.862], [1.831, 10.188, 9.356], [7.041, 9.083, 7.858], [3.903, 4.361, 7.937], [9.627, 7.601, 12.469], [1.005, 6.893, 7.975], [4.42, 4.039, 6.423], [9.868, 6.897, 5.973], [5.471, 7.639, 11.402], [6.665, 0.714, 12.84], [9.535, 0.22, 5.294], [8.294, 2.97, 7.923], [10.478, 2.074, 11.928], [3.917, 9.464, 10.548], [8.001, 0.454, 5.826], [0.483, 0.132, 6.028], [3.167, 1.306, 5.849], [6.786, 10.088, 5.088], [8.024, 4.979, 6.239], [1.84, 5.557, 11.174], [7.591, 6.308, 10.79], [7.183, 4.85, 11.4], [7.524, 7.674, 7.104], [7.779, 2.079, 5.648], [0.487, 0.898, 7.475], [6.857, 8.526, 9.381], [9.971, 3.611, 9.89], [7.997, 10.326, 7.356], [5.934, 3.531, 6.63], [3.774, 6.914, 6.059], [8.524, 2.987, 9.496], [0.737, 2.931, 10.631], [2.392, 0.618, 11.904], [7.532, 3.424, 6.572], [1.612, 3.962, 11.466], [3.947, 5.738, 8.81], [5.308, 9.598, 5.699], [4.627, 8.132, 5.348], [0.841, 7.464, 6.451], [4.285, 0.281, 5.282], [8.644, 1.464, 10.089], [4.454, 9.235, 13.127], [9.704, 10.052, 11.563], [9.2, 1.036, 11.534], [4.343, 5.45, 5.595], [10.351, 6.769, 9.142], [6.38, 7.145, 10.121], [7.311, 3.776, 10.183], [1.974, 10.052, 14.996], [0.476, 6.011, 10.421], [2.976, 5.715, 10.034], [6.367, 10.183, 11.602], [1.712, 0.873, 5.217], [8.873, 7.567, 13.936], [5.569, 1.909, 12.675], [3.703, 2.678, 21.351], [3.04, 6.258, 19.156], [1.217, 6.117, 18.195], [8.903, 7.924, 23.306], [0.657, 9.794, 19.142], [10.2, 2.673, 22.934], [2.289, 7.926, 21.833], [4.952, 2.674, 22.936], [6.424, 9.674, 21.544], [8.466, 2.774, 19.334], [4.575, 0.934, 18.574], [8.952, 6.173, 21.348], [7.656, 9.741, 18.4], [8.903, 0.926, 23.306], [10.2, 6.173, 22.934], [10.201, 9.673, 22.935], [7.537, 0.924, 21.83], [0.123, 2.724, 17.513], [2.52, 8.138, 19.816], [3.407, 3.68, 15.803], [-0.179, 1.271, 15.59], [8.952, 9.673, 21.348], [3.654, 7.927, 23.309], [6.095, 8.811, 15.108], [2.351, 0.784, 19.736], [3.654, 4.43, 23.31], [2.288, 4.427, 21.834], [6.142, 6.974, 18.148], [6.633, 5.744, 16.66], [0.844, 4.424, 23.356], [3.654, 0.927, 23.308], [8.904, 4.425, 23.307], [1.175, 6.176, 21.545], [7.207, 3.237, 15.105], [8.954, 2.674, 21.348], [6.097, 7.923, 23.354], [7.641, 0.899, 19.686], [6.425, 2.673, 21.545], [4.6, 4.638, 14.414], [4.951, 9.673, 22.935], [3.323, 2.569, 19.039], [9.248, 9.013, 14.599], [6.096, 0.924, 23.357], [4.411, 7.582, 15.091], [1.174, 2.674, 21.547], [1.175, 9.676, 21.546], [7.538, 4.424, 21.83], [7.149, 0.611, 17.092], [2.287, 0.925, 21.834], [9.678, 6.244, 19.301], [-0.099, 8.044, 19.602], [7.537, 7.924, 21.831], [3.887, 9.602, 19.146], [4.884, 5.696, 18.906], [4.548, 2.06, 15.141], [3.703, 9.675, 21.35], [4.951, 6.173, 22.934], [6.424, 6.173, 21.543], [3.703, 6.177, 21.35], [9.322, 5.924, 17.33], [10.257, 3.934, 19.054], [0.846, 7.924, 23.358], [10.294, 1.251, 18.755], [4.601, 3.191, 17.472], [8.138, 4.709, 16.089], [5.792, 9.049, 19.012], [2.601, 4.329, 19.724], [0.846, 0.923, 23.358], [2.302, 5.297, 15.755], [6.096, 4.423, 23.356], [7.805, 7.475, 19.259], [3.951, 7.784, 17.781], [8.526, 3.149, 17.344], [2.342, 6.228, 12.507], [6.562, 0.052, 14.273], [10.336, 3.958, 15.572], [7.696, 4.492, 19.75], [4.597, 10.02, 15.998], [1.133, 7.885, 15.878], [4.316, 6.463, 13.197], [3.03, 8.642, 16.177], [8.168, 1.332, 12.705], [0.298, 2.552, 14.225], [5.636, 4.901, 11.989], [5.395, 1.328, 16.765], [7.232, 7.567, 13.901], [6.979, 8.452, 16.794], [3.444, 0.66, 13.826], [0.123, 9.72, 15.78], [2.229, 2.639, 14.27], [2.11, 9.705, 17.739], [2.121, 2.756, 17.352], [6.106, 3.613, 13.586], [0.545, 6.032, 16.252], [7.936, 4.283, 12.704]]}, "run_times": ["melt and quench of 2 cells with the learned potential PET-MAD, 64 runs (167 atoms): 2,192 to 5,399 s each on 4 vCPUs (AMD EPYC, Intel Xeon).", "r²SCAN relaxation, 127 runs (167 atoms): 117 to 1,279 s each on 16 vCPUs (AMD EPYC, Intel Xeon).", "HSE06 single point, 4 runs (167 atoms): 496 to 995 s each on 16 vCPUs (AMD EPYC, Intel Xeon)."]}